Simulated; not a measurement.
{"formula": "Ni2PtSb", "space_group": "P4/mmm", "property": "magnetic ground state among collinear orders", "method": {"name": "r²SCAN", "program": "dft", "known_error": "On metals of V to Ni other than oxides and halides in our tests, it told rightly whether a magnet has a net moment or is an antiferromagnet in 82 of 96, made strong magnets' net moments 14% too large on average, and gave moments to 13 of 22 that have no magnetic order. Its competing phases and elements may have used any of our builds. Put on one zero, their energies agreed within 0.13 meV per atom in nine of ten, but about one magnetic run in fifty ended in another state."}, "notes": ["The moments are spins alone, and a site's is that within a sphere whose radius is about 0.4 of its atom's shortest bond.", "The values with spin–orbit coupling rest on a further run, with no atom moved and the spins started along c. All the others leave it out.", "Plain r²SCAN's moments in the antiferromagnetic metals that we tested were about right where the measured ones are large, but 1 to 2 μB too high where those are about 2 μB or less. Plain r²SCAN also gives moments, small or large, to many metals that have no magnetic order."], "caution": "Some of these results are doubtful; see the notes after them.", "structure": {"cell": {"a": 3.92, "c": 3.64}, "sites": [["Ni", "2e", 0, 0.5, 0.5], ["Pt", "1a", 0, 0, 0], ["Sb", "1c", 0.5, 0.5, 0]], "relaxed_in": "r²SCAN", "starting_structure": "a calculated one from the Alexandria database"}, "values": {"magnetic_order": "antiferromagnetic", "kind_of_order_is_decided_in_this_method": false, "net_moment_μB_per_formula_unit": 0.0, "site_moments_μB": {"Ni": [0.24, -0.24]}, "with_spin_orbit": {"sizes_of_spin_moments_μB": {"Ni": 0.18}}, "without_it_on_the_same_k_points": {"sizes_of_spin_moments_μB": {"Ni": 0.25}}, "list_of_orders": [{"order": "the ground state's order (spins opposed in half of the Ni–Ni pairs at 2.77 Å)", "energy_meV_per_magnetic_atom": -2.1}, {"order": "no moments", "energy_meV_per_magnetic_atom": 0}]}, "ground_state": {"method": "r²SCAN", "program": "dft", "energy_above_hull_meV_per_atom": 101}, "notes_on_the_results": {"notes": ["By their coarse meshes of k-points, the list's energies can be several meV off.", "The magnetic order is undecided, since the lowest states are too close to rank with confidence. The values are for one of them. Spins are opposed in half of the Ni–Ni pairs at 2.77 Å and in all at 3.64 Å. The spins form alternating (111) layers, 2.2 Å apart. Only some starts reach its moments, and DFT often gives such a metal moments that the real one lacks, so this one's may not be real.", "This is the lowest state found from eight collinear starts. The list's distances and energies, per Ni, are from rougher runs with fewer k-points, on the structure relaxed from parallel spins. With the full k-points, and relaxed only where that promised a gain, this state lies 2.4 meV per Ni below the state without moments. Relaxing this order promised next to no gain, so its structure is the one to which the parallel start relaxed."]}}